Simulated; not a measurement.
{"property": "migration barrier, by several methods", "host": "SnO", "host_structure": "tetragonal", "defect": "interstitial Cu", "charge": 1, "unpaired_electrons": 0, "definition": "The highest point of the lowest path that was found on which the guest can travel without end in at least one direction, counted from the defect's lowest form (a form is a relaxed local minimum), at a fixed charge and spin. As for diffusion in equilibrium, the path needn't pass through that form, though a guest that starts there has to get out of it first. The guest may take a host atom's site while that atom stays beside it (within 3.3 Å for the lowest form, unless the path has a lower one, and about 4.7 Å on the way, or 0.3 Å more in the larger cell). It leaves out the energy to form the defect, and any trapping at others. That path is r²SCAN's, for travel within the (0 0 1) plane. A rough first look in r²SCAN tried the charges +2, +1 and 0, and set aside +2 and 0, for which it had no lowest form that held its carriers. This one was taken as the only one left. It needn't be the stable one at a given Fermi level.", "in_every_method": "The structures are r²SCAN's, in fixed supercells on the host's r²SCAN lattice, and the other methods' values are at those. A method shares the doubts of those that it builds on. There is no zero-point, thermal or spin–orbit term, and the two functionals have no added dispersion term. The values are for supercells with no spin polarisation, and a state with opposite moments on two parts of the defect can be lower. A charged cell has a uniform background, and no correction, which would nearly cancel in a barrier.", "check_against_measurements": "The only measured barriers of interstitials in oxides were of H, Li and He in TiO₂, SnO₂ and In₂O₃. The methods agreed far better with each other than with those. The search can miss a lower form or path, which no later method would mend, and a measured barrier can include trapping or be along a harder direction.", "methods": [{"method": "r²SCAN", "program": "dft", "how": "Plane-wave PAW DFT, on the host's r²SCAN lattice, with the supercell fixed and all atoms free. Forms were relaxed from many starts and joined by climbing-image elastic bands, in r²SCAN at 420 eV, in 64 sites with one mean-value k-point. The search then went on from its low forms and hops in 216 sites with one mean-value k-point. In all it took 60 relaxations and 32 bands in r²SCAN. r²SCAN's barrier is from single points on the deciding structures, at 520 eV with 2×2×2 k-points. Those runs were made earlier, and aren't among the times below.", "known_error": "It missed 5 measured barriers in oxides by 0.42 eV on average (at worst 1.16 too low).", "barrier_eV": 0.66}, {"method": "HSE06", "program": "dft", "how": "r²SCAN's value, plus the change from r²SCAN to HSE06 in self-consistent single points, in 64 sites at 520 eV with one mean-value k-point.", "known_error": "It missed 5 measured barriers in oxides by 0.44 eV on average (at worst 1.17 too low).", "barrier_eV": 0.6}, {"method": "RPA+ on r²SCAN's orbitals", "program": "dft", "how": "r²SCAN's value, plus the change from r²SCAN to exact exchange with random-phase correlation and a local short-range correction, evaluated once on r²SCAN's orbitals. That is for the whole cell of 64 sites at 500 eV, without the cores' correlation, at the one k-point (½, ½, 0).", "known_error": "It missed 5 measured barriers in oxides by 0.47 eV on average (at worst 1.16 too low). Another k-point moved its change by up to 0.24 eV in a test with a small gap, and by 0.03 or less in four others.", "barrier_eV": 0.45, "each_run_with_its_scf": ["24.2 minutes on 32 vCPUs, with 20 GiB", "20.8 minutes on 32 vCPUs, with 20 GiB"]}, {"method": "RPA+ on HSE06's orbitals", "program": "dft", "how": "HSE06's value, plus the change from HSE06 to exact exchange with random-phase correlation and a local short-range correction, evaluated once on HSE06's orbitals. That is for the whole cell of 64 sites at 500 eV, without the cores' correlation, at the one k-point (½, ½, 0).", "known_error": "It missed 5 measured barriers in oxides by 0.47 eV on average (at worst 1.16 too low). Other k-points moved its change by up to 0.05 eV in five hops in Si and Ge.", "barrier_eV": 0.47, "each_run_with_its_scf": ["23.0 minutes on 32 vCPUs, with 31 GiB", "20.1 minutes on 32 vCPUs, with 31 GiB"]}, {"method": "CCSD(T) embedded in RPA+", "program": "dft", "how": "The value in RPA+ on HSE06's orbitals, plus the change when coupled cluster with singles, doubles and perturbative triples replaces it for 82 electrons on and around 1 Cu, 2 O and 4 Sn, in the same cell and at the same k-point. It keeps about 8 to 11 virtual natural orbitals for each occupied one, with an MP2 correction for more. The rest of the crystal stays in RPA+.", "known_error": "It missed 5 measured barriers in oxides by 0.46 eV on average (at worst 1.13 too low). A larger region or more virtual orbitals moved it by up to 0.03 eV in five simple closed-shell hops.", "barrier_eV": 0.65, "each_run_with_its_scf_and_rpa": ["96.9 minutes on 32 vCPUs, with 43 GiB", "107.8 minutes on 32 vCPUs, with 42 GiB"]}], "warnings_in_those_runs": {"correlation_precision": "With these settings, the correlated method runs partly below double precision."}, "structures": {"about": "r²SCAN's places in the smaller cell, in Å, of the atoms near the change, at the minimum and then at the saddle, where like atoms are paired by nearness. The saddle needn't lie beside the minimum, so the arrows needn't show a single hop, and an atom's periodic image may be nearer to the guest than the place that is shown. A star marks CCSD(T)'s region.", "unit_cell_ang": [[3.808, 0.0, 0.0], [0.0, 3.808, 0.0], [0.0, 0.0, 4.94]], "supercell_ang": [[-7.615, 7.615, 0.0], [-7.615, -7.615, 0.0], [7.615, 0.0, 9.879]], "atoms": ["Cu* 0.00 0.00 0.00 → 1.90 0.04 -0.79", "O* 1.94 1.86 -2.65 → 1.90 1.69 -2.36", "O* 1.94 -1.86 -2.65 → 1.90 -1.69 -2.35", "Sn* 1.80 0.00 1.68 → 1.90 0.00 1.61", "Sn* 0.00 1.79 -1.68 → -0.14 1.88 -1.34", "Sn* 0.00 -1.79 -1.69 → -0.12 -1.88 -1.34", "Sn* -1.80 0.00 1.68 → -1.89 0.00 1.35", "O 3.87 0.00 -2.54 → 3.95 0.00 -2.57", "O 0.00 0.00 -3.02 → -0.15 0.00 -2.57", "Sn 3.79 1.88 -1.38 → 3.94 1.88 -1.34", "Sn 3.79 -1.88 -1.38 → 3.93 -1.88 -1.34", "Sn 2.03 0.00 -3.87 → 1.90 0.00 -3.71", "O -0.01 0.00 3.01 → 0.01 0.00 2.57"]}, "run_times": ["r²SCAN single point, in the DFT code, 2 runs (65 atoms): 11 s each on 16 vCPUs (AMD EPYC).", "HSE06 single point, in the DFT code, 2 runs (65 atoms): 50 to 56 s each on 16 vCPUs (AMD EPYC).", "RPA+ single point on r²SCAN's orbitals, in the DFT code, 2 runs (65 atoms): 1,251 to 1,453 s each on 32 vCPUs (AMD EPYC).", "RPA+ single point on HSE06's orbitals, in the DFT code, 2 runs (65 atoms): 1,210 to 1,383 s each on 32 vCPUs (AMD EPYC).", "CCSD(T) within RPA+ single point on HSE06's orbitals, in the DFT code, 2 runs (65 atoms): 5,818 to 6,468 s each on 32 vCPUs (AMD EPYC)."]}